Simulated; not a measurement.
{"formula": "CaMg(CO3)2", "space_group": "R-3", "property": "the bulk modulus, at the volume where the RPA's energy is least", "method": {"name": "the RPA on the bulk modulus, starting from the crystal as relaxed in r²SCAN", "program": "VASP 6.6.1; our DFT code", "by_quantity": ["bulk modulus: RPA; Reuss's bound; only a stand-in for this quantity"], "in_general": "Exact exchange plus correlation in the random-phase approximation (RPA), on r²SCAN's orbitals, at five volumes, without vibrations. The ground state's own method gives the curve's shape. Against measurements listed by Goldzak et al. (2022) and Levämäki et al. (2014), it missed on average by 2% for seven simple insulators, 4% for ten nonmagnetic transition metals and 7% for five soft metals. r²SCAN missed by 3, 8 and 6%. VASP gives the exchange and correlation energies, or our DFT code for a soft metal, and in a check the other repeats them. Our own scripts choose the cells, combine and extrapolate the runs, and fit the curve.", "caveats": ["The error is judged from the energies' scatter and their changes with the settings, and from the error of the volume, on which a modulus depends steeply. It leaves out the RPA's own error."]}, "notes": ["VASP calculated the energy by the RPA, with exact exchange, on r²SCAN's orbitals, at 8.71, 9.63, 10.64, 11.76 and 13.00 Å³ per atom. The cell's shape changes as it does under a slight pressure in r²SCAN. At each volume, r²SCAN relaxed the atoms.", "The error is judged from the energies' scatter and their changes with the settings, and from the error of the volume, on which a modulus depends steeply. It leaves out the RPA's own error. The calculations went as far as 54 k-points."], "structure": {"cell": {"a": 4.81, "c": 15.938}, "sites": [["Ca", "3a", 0, 0, 0], ["Mg", "3b", 0, 0, 0.5], ["C", "6c", 0, 0, 0.2427], ["O", "18f", 0.0344, 0.2827, 0.2437]], "relaxed_in": "r²SCAN", "starting_structure": "a measured one from the Crystallography Open Database"}, "values": {"bulk_modulus_by_the_RPA_in_GPa": "96 (Reuss's bound; only a stand-in for this quantity)"}, "notes_on_the_results": {"notes": ["Bulk modulus by the RPA: 96 ± 8 GPa, at zero pressure and without vibrations. That is at 10.65 Å³ per atom, where its energy is least.", "From the same cells r²SCAN gives 94 GPa, at its own 10.64 Å³ per atom. The two methods' own moduli differ by no more than the error, so this doesn't settle which is the larger.", "Both methods' values here are for a cell whose shape is free, which is Reuss's bound. This crystal yields unevenly, so in r²SCAN Hill's mean, which a ground state's stiffness gives, is about 5% higher. That difference comes from the definition, and not from the method.", "At those volumes the RPA's energy lies 152, 36, 0, 27 and 107 meV per atom above the lowest of them, and r²SCAN's figures are 149, 34, 0, 29 and 106.", "r²SCAN's curve is scaled and tilted to fit the RPA's energies, which scatter about it by 1.0 meV per atom. The symmetry is kept, so nothing here tests whether the crystal is stable."], "on_the_method": {"uncertainty_of_the_calculation": {"bulk modulus": "7.5 GPa"}}}, "run_times": {"this_calculation": ["Our DFT code, r²SCAN relaxation in a fixed cell, 7 runs (10 atoms, 432 k-points): from 9 s (5 steps) to 32 s (6 steps) on 16 vCPUs (AMD EPYC), summing to 2.0 min."]}}